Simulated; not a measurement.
{"formula": "HoPt2", "space_group": "Fd-3m", "property": "relaxed structure and ground state", "method": {"name": "MS2", "program": "VASP 6.6.1", "in_general": "The crystal is relaxed with density functional theory in VASP, a plane-wave PAW code, using MS2, a meta-GGA functional, with spin. DFT starts from a learned potential's guess (PET-MAD or PET-OMat) where that lies near the starting structure, and from the starting structure too where the guess goes far. A few collinear magnetic orders are tried wherever a moment survives, and the relaxation keeps the starting symmetry unless such an order lowers it. All this is at 0 K, for perfectly ordered crystals, without zero-point energy, spin–orbit coupling, a Hubbard U or long-range dispersion forces. VASP gives the energies, forces and stresses, and our own optimiser moves the atoms and the cell, with the stress corrected for the finite cutoff. In our tests, runs on one structure settled in states up to 0.17 eV per atom apart, and volumes were up to 8% too small.", "caveats": ["Holding 4f in the core can leave false steps in formation energy against La and Lu, which keep it in the valence. We haven't measured them in MS2. A frozen 4f shell overstates the lanthanides' contraction. In our r²SCAN tests against measured cells, insulators' volumes were typically 2% too large with Pr or Nd and 1 to 2% too small with Dy to Tm, against 0.5% too large with Y, La or Lu.", "Our PAW files hold the 4f electrons of Ho in the core, as those of a trivalent ion, so its 4f moments and levels are left out unless a method treats that shell by name."]}, "notes": ["Ho is calculated as trivalent, with its 4f electrons held in the core, so their moment and levels are left out.", "Holding 4f in the core can leave false steps in formation energy against La and Lu, which keep it in the valence. We haven't measured them in MS2. A frozen 4f shell overstates the lanthanides' contraction. In our r²SCAN tests against measured cells, insulators' volumes were typically 2% too large with Pr or Nd and 1 to 2% too small with Dy to Tm, against 0.5% too large with Y, La or Lu."], "structure": {"origin_choice": 2, "cell": {"a": 7.556}, "sites": [["Ho", "8a", 0.125, 0.125, 0.125], ["Pt", "16d", 0.5, 0.5, 0.5]], "relaxed_in": "MS2", "starting_structure": "a measured one from the Crystallography Open Database", "before_relaxation": {"space_group": "Fd-3m", "origin_choice": 2, "cell": {"a": 7.586}, "sites": [["Ho", "8a", 0.125, 0.125, 0.125], ["Pt", "16d", 0.5, 0.5, 0.5]]}}, "values": {"volume_Å3_per_atom": 17.97, "density_g_per_cm3": 17.1, "formation_energy_eV_per_atom": -1.114, "band_gap_eV": 0.0, "magnetic_order_without_4f_moments": "none"}, "measured": ["Measured at an unlisted temperature: a = 7.586 Å (Transactions of the Metallurgical Society of AIME 236, 1509, 1966; COD 1537883). The relaxed volume is 1.2% smaller."], "notes_on_the_results": {"notes": ["Relaxed HoPt₂: space group Fd-3m, 6 atoms in the primitive cell, 17.97 Å³ per atom, 17.10 g/cm³", "Neighbours: Ho has 12 Pt at 3.13 Å and 4 Ho at 3.27 Å. Pt has 6 Pt at 2.67 Å and 6 Ho at 3.13 Å [icosahedron].", "Formation energy: −1.114 eV per atom, from hcp Ho (space group P6_3/mmc) and fcc Pt (space group Fm-3m).", "Magnetism: no moments. No lower state came from starting with parallel spins. Ho's 4f moment is left out, since its 4f electrons are held in the core.", "Band gap (MS2): none, so it is a metal. The density of states at the Fermi level, averaged over about 0.1 eV, is 0.52 per eV per atom."]}, "run_times": {"this_calculation": ["The learned potential PET-OMat, first guess at the structure, which DFT may not use (6 atoms): 7 s on 4 vCPUs (AMD EPYC).", "VASP, MS2 single point, 4 runs (6 atoms): from 34 s (6×6×6 k-mesh, light settings) to 72 s (6×6×6 k-mesh, spin-polarised, light settings) on 4 vCPUs, summing to 3.8 min.", "The learned potential PET-OMat, finite-difference Hessian to precondition DFT's relaxation (6 atoms): 6 s on 4 vCPUs (AMD EPYC).", "VASP, MS2 relaxation (6 atoms, 6×6×6 k-mesh, 3 steps): 2.0 min on 4 vCPUs (Intel Xeon).", "VASP, MS2 single point with band energies (6 atoms, 432 k-points, bands at 45 k-points): 3.3 min on 4 vCPUs (AMD EPYC).", "Together these used 37 vCPU-minutes."]}}